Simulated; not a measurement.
{"formula": "NaHgAlCl6", "space_group": "C2", "property": "Bader charges", "method": {"name": "r²SCAN+rVV10, with Bader's analysis of the density", "program": "our DFT code", "known_error": "In our tests on over 100 crystals, our DFT code's and VASP's mean charges of an element differed by 0.01 e in the median, and by about 0.3 e at most, in perchlorates, where our DFT code's match a calculation with all the electrons."}, "notes": ["Sites are numbered by element in the order of the structure's list, and are given only where an element's atoms differ by 0.05 e or more.", "A Bader charge is not an oxidation state: in a salt it's usually smaller, and in an alloy it also counts how the atoms share the space.", "Our own script averages the atoms' charges, and gives any maximum of the density on a bond between two like atoms of a non-metal or metalloid to those atoms.", "The values leave out spin–orbit coupling.", "The remaining notes are on the crystal's structure and ground state.", "The gap of a halide in r²SCAN+rVV10 is typically 25 to 35% too narrow, by our tests."], "caution": "The crystal's structure or ground state is in some doubt; see the notes after the results.", "structure": {"cell": {"a": 6.491, "b": 13.791, "c": 5.843, "beta": 100.05}, "sites": [["Na", "2a", 0, 0, 0], ["Hg", "2b", 0, 0.34, 0.5], ["Al", "2a", 0, 0.5913, 0], ["Cl", "4c", 0.1816, 0.8351, 0.2578], ["Cl", "4c", 0.2243, 0.659, 0.824], ["Cl", "4c", 0.1937, 0.5023, 0.2597]], "relaxed_in": "r²SCAN+rVV10", "starting_structure": "a calculated one from the Alexandria database"}, "values": {"mean_charges_e": {"Na": 0.89, "Hg": 0.88, "Al": 2.46, "Cl": -0.7}, "charges_of_unlike_sites_e": {"Cl1": -0.47, "Cl2": -0.83, "Cl3": -0.82}, "mean_basin_volumes_Å3": {"Na": 9.6, "Hg": 26.8, "Al": 4.6, "Cl": 34.8}}, "ground_state": {"method": "r²SCAN+rVV10", "program": "our DFT code", "energy_above_hull_meV_per_atom": 60, "magnetic_order": "none"}, "notes_on_the_results": {"notes": ["The basins leave out 3% of the cell, where the density is under 0.001 electrons per bohr³.", "The remaining notes are on the crystal's structure and ground state.", "The crystal's relaxation moved far from the starting structure."]}, "run_times": {"this_property": ["Our DFT code, r²SCAN+rVV10 single point with Bader charges (9 atoms, 160 k-points): 53 s on 4 vCPUs (Intel Xeon)."]}}